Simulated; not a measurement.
{"formula": "PbTe", "space_group": "Fm-3m", "property": "the gap and the moments in a hybrid functional", "method": {"name": "a hybrid functional, starting from the crystal as relaxed in r²SCAN+rVV10", "program": "dft", "settings": {"hybrid": "PBE0"}, "run_in": "PBE0", "as_run": ["The DFT code calculated the crystal as relaxed in r²SCAN+rVV10, with no atom moved, in PBE0, which has 25% exact exchange at every range, with the rest of exchange and correlation from PBE."], "in_general": "Bands and any moments are made self-consistent in the hybrid from the ground state's magnetic order, with atoms held and without spin–orbit coupling. The less a crystal screens, the more exact exchange it needs. In our tests against 125 nonmagnetic solids' measured gaps, HSE06 was mostly nearer where PBE0 gave under 5 eV, which averaged 0.5 too wide. PBE0 was nearer above. Beyond 6.5 eV both fell short. The DFT code gives the levels and the moments, and our own scripts find the band edges among them.", "caveats": ["Spin–orbit coupling, which is left out, may narrow this gap. In our tests on 186 insulators with lead, pooled over methods from PBE and r²SCAN to hybrids and G₀W₀, it took 0.3 eV off the gap in the median, and up to 1.4."]}, "notes": ["The DFT code calculated the crystal as relaxed in r²SCAN+rVV10, with no atom moved, in PBE0, which has 25% exact exchange at every range, with the rest of exchange and correlation from PBE."], "structure": {"cell": {"a": 6.492}, "sites": [["Pb", "4a", 0, 0, 0], ["Te", "4b", 0.5, 0.5, 0.5]], "relaxed_in": "r²SCAN+rVV10", "starting_structure": "a measured one from the Crystallography Open Database"}, "values": {"band_gap_by_PBE0_in_eV": 1.69}, "notes_on_the_results": {"notes": ["Band gap (PBE0): 1.69 eV, direct, at L. Spin–orbit coupling, which is left out, may narrow this gap. In our tests on 186 insulators with lead, pooled over methods from PBE and r²SCAN to hybrids and G₀W₀, it took 0.3 eV off the gap in the median, and up to 1.4. r²SCAN+rVV10's own gap is 1.02 eV, and direct."]}, "run_times": {"this_calculation": ["PBE0 single point with band energies (2 atoms, 6×6×6 k-mesh, bands at 1 k-point): 45 s on 16 vCPUs (Intel Xeon)."]}}